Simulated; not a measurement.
{"formula": "NiTa2O6", "space_group": "Pbcn", "property": "band gap and magnetic moments under pressure", "method": {"name": "r²SCAN+U (U = 2.4 eV on Ni), from cells of slightly less and more volume with the shape and atoms relaxed, at 0 K", "program": "dft", "known_error": "In our tests of r²SCAN on nine mostly stiff crystals without moments, the gap's dE/d ln V was on average 1.0 eV from the measured one and its dE/dP 7 meV per GPa, though a soft crystal's error per GPa can be many times that, and those tests say nothing of a magnet's slopes."}, "notes": ["The slopes leave out spin–orbit coupling, which can change them.", "The remaining notes are on the crystal's structure and ground state.", "In our tests on oxides of divalent Mn or Ni, the gap in r²SCAN with a U was mostly too narrow, by up to 1.8 eV.", "r²SCAN+U can choose the wrong magnetic order, or give one to a crystal that really has none."], "caution": "Some of these results are doubtful; see the notes after them.", "structure": {"cell": {"a": 14.073, "b": 5.7, "c": 5.033}, "sites": [["Ni", "4c", 0, 0.1522, 0.25], ["Ta", "8d", 0.1591, 0.3227, 0.7529], ["O", "8d", 0.0788, 0.1151, 0.9106], ["O", "8d", 0.0951, 0.394, 0.4236], ["O", "8d", 0.2441, 0.3755, 0.0789]], "relaxed_in": "r²SCAN+U (U = 2.4 eV on Ni)", "starting_structure": "a guess, made by putting other elements into a known structure and scaling its cell"}, "values": {"gap_slope_with_pressure_meV_per_GPa": null, "gap_slope_with_log_volume_eV": null, "least_direct_gap_slope_with_log_volume_eV": null, "log_moment_slope_with_log_volume": -0.03, "hydrostatic_bulk_modulus_GPa": 172}, "ground_state": {"method": "r²SCAN+U", "program": "dft", "energy_above_hull_meV_per_atom": 0, "band_gap_eV": 3.63, "band_gap_with_spin_orbit_eV": 3.61, "magnetic_order": "ferromagnetic", "kind_of_order_is_decided_in_this_method": false}, "notes_on_the_results": {"notes": ["With 2% less and more volume (steps of 0.02 in ln V), and the shape and atoms relaxed, in the same magnetic order, the pressure changes by +3.62 and −3.26 GPa, which is a bulk modulus of 172 GPa. Each 1% of volume changes a by 0.35%, b by 0.38% and c by 0.27%.", "The r²SCAN+U gap changes by −51 meV when squeezed and by +39 meV when stretched. Those make no single slope. The squeezed side alone gives a dE/d ln V of 2.56 eV and the stretched side 1.94, and neither counts as a result.", "The least direct gap changes by −18 meV when squeezed and by +5 meV when stretched. Those make no single slope. The squeezed side alone gives a dE/d ln V of 0.90 eV and the stretched side 0.26, and neither counts as a result.", "The integral of the spin density's size, which is 0.23 μB per atom, changes by +0.05% when squeezed and by −0.06% when stretched, so d ln m/d ln V is −0.03. The net moment doesn't change.", "The remaining notes are on the crystal's structure and ground state.", "The magnetic order is undecided, since the lowest states are too close to rank with confidence.", "The gap depends on the order: in r²SCAN+U and on the same k-points, another state, with opposed spins and no net moment, has a gap that is 0.09 eV wider."]}, "run_times": {"this_property": ["r²SCAN+U relaxation in a fixed cell, 6 runs (36 atoms, 100 k-points, spin-polarised): from 50 s (4 steps) to 3.6 min (5 steps) on 16 vCPUs, summing to 12 min.", "r²SCAN+U single point with band energies, 3 runs (36 atoms, 100 k-points, spin-polarised): from 69 s (bands at 58 k-points) to 92 s (bands at 42 k-points) on 16 vCPUs (Intel Xeon), summing to 4.1 min.", "Together these used 4.4 vCPU-hours."]}}